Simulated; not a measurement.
{"formula": "RbWSbO6", "space_group": "Ima2", "property": "effective masses", "method": {"name": "r²SCAN without spin–orbit coupling or phonons, as the bare bands' conductivity masses, averaged over each edge's carriers at 300 K", "program": "The DFT code and BoltzTraP2 26.3.1", "known_error": "We have no test on bands as narrow as its holes', whose masses depend strongly on the functional, and whose real carriers often hop as small polarons, while in our tests the electrons' masses of 12 semiconductors were 8% off HSE06's."}, "notes": ["A carrier's mass is the harmonic mean over directions.", "The distance to the next band is the least at one k-point, among the states within 0.1 eV of the edge.", "A density-of-states mass gives the effective density of states at 300 K, and can lie under the conductivity mass where a band isn't parabolic.", "Coordinates of k are in the reciprocal axes of the conventional cell.", "The remaining notes are on the crystal's structure and ground state.", "In a wide-gap oxide of Ti, V, Nb, Ta, Mo or W, the gap in r²SCAN is typically 0 to 15% below the measured edge of absorption, by our tests."], "values": {"electron_mass_mₑ": 2.1, "electron_masses_by_direction_mₑ": {"along b": 1.7, "along a": 2.4, "along c": 2.6}, "electron_density_of_states_mass_mₑ": 1.9, "effective_density_of_conduction_states_at_300_K_per_cm3": 6.6e+19, "conduction_bottom_at": "Γ", "distance_to_the_next_conduction_band_eV": 0.6, "hole_mass_mₑ": 3.7, "hole_masses_by_direction_mₑ": {"along a": 3.0, "along b": 3.1, "along c": 6.0}, "hole_density_of_states_mass_mₑ": 5.8, "effective_density_of_valence_states_at_300_K_per_cm3": 3.5e+20, "valence_top_at": "near k = (0.58, 0, 0)", "distance_to_the_next_valence_band_eV": 0.03}, "structure": {"cell": {"a": 7.186, "b": 10.182, "c": 7.456}, "sites": [["Rb", "4b", 0.25, 0.1349, 0], ["W", "4b", 0.25, 0.7401, 0.2355], ["Sb", "4a", 0, 0, 0.4554], ["O", "4b", 0.25, 0.0757, 0.4519], ["O", "4b", 0.25, 0.6835, 0.4611], ["O", "8c", 0.0634, 0.6273, 0.146], ["O", "8c", 0.0636, 0.6292, 0.7671]], "relaxed_in": "r²SCAN", "starting_structure": "a calculated one from the Materials Project"}, "ground_state": {"method": "r²SCAN", "program": "dft", "energy_above_hull_meV_per_atom": 0, "magnetic_order": "none"}, "run_times": {"this_property": ["r²SCAN single point with band energies, 5 runs (18 atoms, 45 k-points): from 16 s (bands at 38 k-points) to 75 s (bands at 320 k-points) on 16 vCPUs, summing to 3.5 min.", "r²SCAN single point with band energies (18 atoms, 45 k-points, bands at 1 k-point): 21 s on 4 vCPUs (Intel Xeon).", "BoltzTraP2, band interpolation and Boltzmann transport (18 atoms, 8 bands, 503 irreducible k-points): 6 s on 4 vCPUs (AMD EPYC).", "Together these used 58 vCPU-minutes."]}}